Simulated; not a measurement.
{"title": "A matched pair for the selective deposition of HfO₂: Hf(NMe₂)₄, with pyrrole as the inhibitor, on W(110) and on HfO₂", "precursor": "Hf(NMe₂)₄ [tetrakis(dimethylamido)hafnium]", "inhibitor": "pyrrole", "co-reactant": "H₂O [water]", "series": ["Selective deposition: Hf(NMe₂)₄ [tetrakis(dimethylamido)hafnium], after each inhibitor, on two surfaces. The first is bare W(110), and the second is amorphous HfO₂ with 6.7 OH per nm²"], "method": "Plane-wave PAW DFT, on periodic slabs. Learned potentials quenched any glass and proposed the poses and paths, and r²SCAN+rVV10 refined the lowest, so it gives the structures, bond lengths and charges. The other functionals' energies are single points on those structures, with hybrids only where the slab has a gap. A lower pose or path may exist, and only a few sorts of first reaction were searched. On a layer those were up to three sorts at what is left of the surface, and one attack on the inhibitor.", "known_errors": "Such calculations failed our test of whether they predict a measured selectivity. A kinetic rule, which we fixed beforehand, turned their energies into a call of growth on one surface, on the other, or with no selectivity. It was right for 22 of 50 published cases (44%), where always saying “no selectivity” is right for 25. Of the 25 selective cases it got 6 and had 3 backwards, and it called 9 of the other 25 selective. Where all the functionals agreed it was right for 19 of 38. On 24 further cases it got 11, as does that same guess. This tests the slabs, the energies and that rule together, and says nothing of any one energy's accuracy. The simpler comparisons of rates that are given here weren't tested themselves, and neither they nor the methods' agreement should be read as a forecast of whether or where a film grows. Each surface is one small, ideal patch, which is taken to stay as it is. A rate is that of the most reactive site that was found, however scarce, so a face with few such sites can seem as reactive as one with many. Steps, grain boundaries, dirt, later reactions, the precursor's decomposition in the gas and the growth of nuclei are left out, so a ratio of first steps' rates isn't a film's selectivity. This method's transition states missed our check against measurements: r²SCAN+rVV10 put 18 of 19, mostly of small molecules on silicon and metals, lower against the gas than experiments do, and was off by 0.38 eV on average (76% of their mean size, or 3.7 decades in a rate at 250 °C), and rev-vdW-DF2 by 0.30 eV (59%). A second check judged r²SCAN+rVV10's mean errors by pass marks that we fixed beforehand. Its measurements are mostly of small molecules, and its desorptions mostly of weakly bound ones, near 200 K. The 55 free-energy barriers to desorption from metals were 22% off, mostly too high, which passes, but is no better than guessing one value for all (rev-vdW-DF2 was 30% off, mostly too low, and misses). Without Au and Ag r²SCAN+rVV10's error is 32%, which would miss. The 31 on bare oxides and graphite were 18% off, which passes (rev-vdW-DF2 was 29% off, and misses). The 20 prefactors of desorption were 1.5 decades off, mostly too high, which only just passes, but is no better than guessing one value for all. The 16 free-energy barriers to a first reaction on metals were 26% off, mostly too low, which misses (rev-vdW-DF2 was 26% off, mostly too low, and misses). The 14 free-energy barriers to a layer's decomposition on metals were 51% off, mostly too high, which misses, and is no better than guessing one value for all (rev-vdW-DF2 was 50% off, and misses). The worst was four times too high, in a perfect layer that left its fragments no free site, and 3 more layers gave no value. The 10 chances that a precursor reacts at a collision were 4.2 decades off, too high in 8, which misses, and is no better than guessing one value for all (rev-vdW-DF2 was 4.0 decades off, too high in 8, and misses). About half of those references are our estimates from the dose that saturates a face, whereas the calculation is for its best site. The 12 chances that H₂ or CH₄ reacts at a collision with a metal were 1.6 decades off, too high in 12, which passes (rev-vdW-DF2 was 1.0 decades off, too high in 10, and passes). The 43 full layers' densities were 27% off, which misses. On metals the outcome was right for 42 of 43 molecules that react on heating, and 18 of 27 that leave whole, which misses. Another 5 of its slowest cases hadn't ended. No rate was checked for a precursor of Mo, Ru or Hf, on a native oxide, or for any precursor on a layer.", "definitions": "Energies are electronic ones, in eV, with no zero-point term. A binding energy, a top and a reaction energy count from the surface and the molecule apart, and are negative where they lie lower. A reaction's top is its highest saddle, or what stands in for one, and its products may lie higher still. Its barrier is that top above the whole molecule's bound state, as it's given. No barrier was searched between that state and the gas or a path's start, so the desorption barrier is taken as the binding's size. A reaction's values are those of the site where its path was followed, and its product may lie lower at another. A table of the fastest reaction's rates takes each method's own fastest at each temperature. But on a layer each reaction's way in from the gas was followed too, and gives the top where it's the harder step. A layer's loss counts from the intact layer, with any co-reactant apart. It's that of one of the better-held molecules, so a weaker one may go sooner, and the last ones later. A method that has no value for it is given r²SCAN+rVV10's in the fates. Those and the uptakes are a freshly dosed layer's, before any co-reactant. A star marks what is bound to the surface, and ·H a molecule or ligand that has taken up a hydrogen.", "rates": {"about": "Rates are by transition-state theory, from each named method's energies on r²SCAN+rVV10's structures, with a value for each temperature. The spread is the range of the methods' logarithms. rev-vdW-DF2 and optB88-vdW are close kin, so their agreement shows little. Gases are ideal, with their translation, rigid rotation, symmetry number and spin. Calculated vibrations are r²SCAN+rVV10's harmonic ones, of the whole molecule and of the surface's light atoms that it engages. A small imaginary one counts as real, and any under 50 cm⁻¹ is raised to that. Estimated vibrations come from a rule of ours, which turns a gas's rigid motions into soft vibrations and is fitted to calculated ones, so their prefactors are only typical ones. On 919 calculated states, most of them outside that fit, it misses the free energy's thermal part by 12% on average (about 13-fold in a rate at 280 °C), and by far more with bulky ligands, so it's shifted to match a like calculated state where there is one. For a bulky precursor that is bonded or reacting on an insulator's layer, that shift instead comes from fits of ours to how tightly its structure is held, made on about 4,000 calculated states. With each face left out in turn, they miss those states' thermal part by 5% on average (about threefold in a rate at 250 °C). They're less sure in the most crowded states, and at a top that is no saddle. On a conductor's layer the same fits are used, and are less sure, since they were made on insulators. They're corrected there by half of their mean miss on the clean face, for that precursor or else for others. Every site is taken to cover 0.2 nm², to match the calculated one, to ignore its neighbours and to trap each molecule that strikes it while it's empty. Desorption follows from that by detailed balance. “At once” marks a constant over kT/h, about 10¹³ s⁻¹, where this theory fails and no spread is given. A reaction's rate is how fast an unreacted site is converted for good, if that were its only reaction. A product can fall back until its by-product leaves, or until a further step uses it up, which is assumed to take a second. Only the time that a site spends unreacted is counted, so a rate can exceed that step's. A reaction with no barrier, whose product lies below the bound molecule, is taken straight from the gas, with no wait as that molecule, so its rate is an upper limit. A layer's group that leaves as a molecule counts as lost only once it's in the gas. An H atom that splits off an arriving molecule on a metal is assumed not to return. The rate includes the wait for a molecule, so it can't exceed the collisions, and methods that all reach that limit may still differ on the barrier. Tunnelling, other conformers and a weakly bound molecule's free gliding are left out, so the spread isn't the whole error. These are single steps on an ideal face, and not rates of growth.", "celsius": [150, 250, 350], "pressures_Pa": {"precursor": 10, "inhibitor": 100, "co-reactant": 100}}, "surfaces": {"W(110)": {"is": "bare W(110)", "work_function_eV": {"r²SCAN+rVV10": 4.99}}, "HfO₂": {"is": "amorphous HfO₂ with 6.7 OH per nm²", "note": "This is one patch of 1.2 nm² of one glass, whose sites differ from each other and from other patches'.", "slab's_band_edges_from_the_vacuum_eV": {"r²SCAN+rVV10": {"highest_filled": -5.69, "lowest_empty": -1.4}, "HSE06-D3(BJ)": {"highest_filled": -6.39, "lowest_empty": -1.07}}}}, "precursor_on_the_clean_surfaces": {"W(110)": {"whole_molecule": {"held_by": "3 bonds between its Hf and the face's W and 3 bonds between its N and the face's W", "shortest_distances_Å": {"its Hf to the face's W": 2.97, "its N to the face's W": 2.3}, "its_most_stretched_bond": "Hf–N, by 7%", "bader_charge_of_the_bound_molecule_e": -0.37, "binding_energy_eV": {"r²SCAN+rVV10": -4.02, "rev-vdW-DF2": -3.41, "optB88-vdW": -3.36, "spread": "0.66 eV (16%)"}, "vibrations": "calculated", "desorption": {"log10_rate_constant_per_second": {"r²SCAN+rVV10": [-23.7, -14.6, -8.5], "rev-vdW-DF2": [-16.6, -8.8, -3.6], "optB88-vdW": [-15.9, -8.3, -3.2], "spread": [7.8, 6.3, 5.3]}}}, "fastest_reaction_by_r²SCAN+rVV10_at_250_C": {"equation": "Hf(NMe₂)₄ → C₈H₂₃HfN₄* + H*, by C–H scission", "sort": "scission of one of its C–H bonds", "lengths_at_its_top_Å": {"C–H, parting": 1.48}, "bader_charge_of_the_gas's_atoms_at_its_end_e": -1.24, "reaction_energy_eV": {"r²SCAN+rVV10": -4.89, "rev-vdW-DF2": -4.13, "optB88-vdW": -3.96, "spread": "0.93 eV (19%)"}, "vibrations": "calculated"}, "other_reactions": [{"equation": "Hf(NMe₂)₄ → Hf(NMe₂)₃* + NMe₂*", "doubts": ["Some of these results are doubtful; see the notes after them."], "r²SCAN+rVV10": {"reaction_energy_eV": -4.24}, "notes_on_the_results": {"doubts": ["At 250 °C its product mostly falls back.", "One of its bonds parts where no saddle was located, so its saddle is that of another stage."]}}]}, "HfO₂": {"cell": "1.19 nm², 105 atoms before the gas, 1×1 k-points and 540 eV", "doubts": ["Some of these results are doubtful; see the notes after them."], "whole_molecule": {"held_by": "1 bond between its Hf and the face's O, 1 bond between its N and the face's Hf and 1 hydrogen bond between its N and the face's H", "shortest_distances_Å": {"its Hf to the face's O": 2.13, "its N to the face's Hf": 2.33, "its N to the face's H": 1.88}, "its_most_stretched_bond": "Hf–N, by 11%", "bader_charge_of_the_bound_molecule_e": 0.07, "binding_energy_eV": {"r²SCAN+rVV10": -2.19, "rev-vdW-DF2": -1.83, "optB88-vdW": -2.14, "HSE06-D3(BJ)": -2.18, "ωB97M-V": -2.24, "spread": "0.41 eV (19%)"}, "vibrations": "calculated", "desorption": {"log10_rate_constant_per_second": {"r²SCAN+rVV10": [-2.5, 2.2, 5.5], "rev-vdW-DF2": [1.7, 5.7, 8.3], "optB88-vdW": [-1.9, 2.7, 5.9], "HSE06-D3(BJ)": [2.3, 5.5], "ωB97M-V": [-3.2, 1.7, 5.0]}}}, "fastest_reaction_by_r²SCAN+rVV10_at_250_C": {"equation": "O–H* + Hf(NMe₂)₄ → O–Hf(NMe₂)₃* + HNMe₂", "doubts": ["Some of these results are doubtful; see the notes after them."], "sort": "exchange of its NMe₂ with the face's O–H", "lengths_at_its_top_Å": {"O–H, parting": 1.1, "H–N, forming": 1.5, "Hf–O, forming": 2.56}, "desorption_barrier_of_the_by_product_eV": {"r²SCAN+rVV10": 1.08, "rev-vdW-DF2": 0.94, "optB88-vdW": 1.08, "HSE06-D3(BJ)": 0.92, "ωB97M-V": 1.17, "spread": "0.25 eV (23%)"}, "vibrations": "calculated and estimated", "notes_on_the_results": {"doubts": ["Another proposed path, which might be lower, came to nothing in DFT."]}}, "other_reactions": [{"equation": "Hf(NMe₂)₄ → HfC₈H₂₄N₄(H)*, with what it took from the face in brackets", "no_result": "DFT followed it, but its top, its product or its rate was unsound, so its values are left out. As calculated it wasn't clearly faster than those that are given, though it might be."}, {"equation": "Hf(NMe₂)₄ → Hf(NMe₂)₃* + NMe₂*", "no_result": "DFT followed it, but its top, its product or its rate was unsound, so its values are left out. As calculated it wasn't clearly faster than those that are given, though it might be."}], "notes_on_the_results": {"doubts": ["The face has rearranged under the bound molecule, in that 1 of its Hf–O bonds parted. The binding includes that, and no barrier to it was searched for."]}}}, "inhibitor_on_the_clean_surfaces": {"W(110)": {"whole_molecule": {"held_by": "6 bonds between its C and the face's W and 1 bond between its N and the face's W", "shortest_distances_Å": {"its C to the face's W": 2.19, "its N to the face's W": 2.21}, "its_most_stretched_bond": "C–C, by 9%", "bader_charge_of_the_bound_molecule_e": -1.1, "binding_energy_eV": {"r²SCAN+rVV10": -2.74, "rev-vdW-DF2": -2.37, "optB88-vdW": -2.19, "spread": "0.55 eV (20%)"}, "vibrations": "calculated", "desorption": {"log10_prefactor_per_second_at_250_C": 18.7, "log10_rate_constant_per_second": {"r²SCAN+rVV10": [-13.8, -7.6, -3.4], "rev-vdW-DF2": [-9.3, -4.0, -0.3], "optB88-vdW": [-7.2, -2.2, 1.1], "spread": [6.6, 5.4, 4.5]}}}, "fastest_reaction_by_r²SCAN+rVV10_at_250_C": {"equation": "pyrrole → C₄H₄N* + H*, by C–H scission", "doubts": ["Some of these results are doubtful; see the notes after them."], "sort": "scission of one of its C–H bonds", "lengths_at_its_top_Å": {"C–H, parting": 1.55}, "bader_charge_of_the_gas's_atoms_at_its_end_e": -1.67, "reaction_energy_eV": {"r²SCAN+rVV10": -3.11, "rev-vdW-DF2": -2.62, "optB88-vdW": -2.41, "spread": "0.70 eV (23%)"}, "vibrations": "calculated", "log10_prefactor_per_second_at_250_C": 13.7, "notes_on_the_results": {"doubts": ["By r²SCAN+rVV10 at 250 °C its H could return within a second, so its rate holds only if that H is carried off."]}}, "other_reactions": [{"equation": "pyrrole → NC₄H₄* + H*, by N–H scission", "r²SCAN+rVV10": {"reaction_energy_eV": -3.09}}]}, "HfO₂": {"cell": "1.19 nm², 105 atoms before the gas, 1×1 k-points and 540 eV", "whole_molecule": {"held_by": "no bond or hydrogen bond, going by distances", "shortest_distances_Å": {"its C to the face's Hf": 2.98}, "bader_charge_of_the_bound_molecule_e": 0.04, "binding_energy_eV": {"r²SCAN+rVV10": -0.88, "rev-vdW-DF2": -0.7, "optB88-vdW": -0.89, "HSE06-D3(BJ)": -0.96, "ωB97M-V": -0.97, "spread": "0.27 eV (31%)"}, "vibrations": "calculated", "desorption": {"log10_prefactor_per_second_at_250_C": 16.6, "log10_rate_constant_per_second": {"r²SCAN+rVV10": [7.4, 9.2, 10.4], "rev-vdW-DF2": [9.6, 11.0, 11.9], "optB88-vdW": [7.4, 9.2, 10.4], "HSE06-D3(BJ)": [6.6, 8.5, 9.8], "ωB97M-V": [6.4, 8.4, 9.7], "spread": [3.2, 2.6, 2.2]}}}, "fastest_reaction_by_r²SCAN+rVV10_at_250_C": {"equation": "OH* + pyrrole → NC₄H₄* + H₂O", "doubts": ["Its top is the highest structure on the lowest way through all that DFT's search calculated, and may be no true saddle.", "Some of these results are doubtful; see the notes after them."], "sort": "condensation of its N–H with the face's O–H group", "lengths_at_its_top_Å": {"N–H, parting": 1.64, "H–O, forming": 1.03, "Hf–N, forming": 2.31}, "reaction_energy_with_the_by_product_in_the_gas_eV": {"r²SCAN+rVV10": 0.65, "rev-vdW-DF2": 0.73, "optB88-vdW": 0.67, "HSE06-D3(BJ)": 0.53, "ωB97M-V": 0.61, "spread": "0.20 eV (31%)"}, "the_same_with_the_product_settled_to_a_lower_form_which_the_rates_do_not_use_eV": {"r²SCAN+rVV10": 0.17, "rev-vdW-DF2": 0.26, "optB88-vdW": 0.19, "HSE06-D3(BJ)": 0.02, "ωB97M-V": 0.14, "spread": "0.24 eV (141%)"}, "desorption_barrier_of_the_by_product_eV": {"r²SCAN+rVV10": 1.08, "rev-vdW-DF2": 0.95, "optB88-vdW": 1.04, "HSE06-D3(BJ)": 0.97, "ωB97M-V": 1.09, "spread": "0.14 eV (13%)"}, "vibrations": "calculated", "log10_prefactor_per_second_at_250_C": 11.6, "notes_on_the_results": {"doubts": ["An approximate top stands in for its transition state, so its rate is rough.", "Its rate has the by-product leave before the product takes its settled form. If the two go together, the reaction may last more readily than its rate says, by up to 3.9 decades in r²SCAN+rVV10 at 250 °C."]}}, "other_reactions": [{"equation": "pyrrole → NC₄H₄* + H*, by N–H scission", "doubts": ["Its top is the highest structure on the lowest way through all that DFT's search calculated, and may be no true saddle.", "Some of these results are doubtful; see the notes after them."], "r²SCAN+rVV10": {"reaction_energy_eV": -0.69}, "notes_on_the_results": {"doubts": ["At 250 °C its product mostly falls back.", "Its reaction energy is that of a lower form of the product, to which no way was calculated."]}}]}}, "inhibitor_layers": {"W(110)": {"form": "a layer of C₄H₄N from pyrrole, held by C–W and N–W bonds (pyrrole → C₄H₄N* + ½ H₂)", "molecules_in_the_cell": 7, "molecules_per_nm2": 4.7, "height_Å": 4.0, "bonds_to_the_face": {"C–W": {"for_each_molecule": 5.0, "mean_Å": 2.38}, "N–W": {"for_each_molecule": 0.6, "mean_Å": 2.09}}, "share_of_the_face_hidden_from_above": 0.97, "widest_opening_from_above_Å": 0.9, "widest_opening_with_one_missing_Å": 3.0, "energy_of_adding_the_first_eV": {"r²SCAN+rVV10": -2.07, "rev-vdW-DF2": -1.82, "optB88-vdW": -1.7, "spread": "0.37 eV (18%)"}, "loss_by_H₂O": {"equation": "C₄H₄N* + H₂O → pyrrole + OH*", "doubts": ["Some of these results are doubtful; see the notes after them."], "reaction_energy_with_the_by_product_in_the_gas_eV": {"r²SCAN+rVV10": 0.47, "rev-vdW-DF2": 0.2, "optB88-vdW": -0.04, "spread": "0.51 eV (109%)"}, "vibrations": "calculated", "log10_rate_per_molecule_per_second": {"r²SCAN+rVV10": [-0.9, -0.3, -0.1], "rev-vdW-DF2": [-1.7, -1.1, -0.7], "optB88-vdW": [-1.7, -1.2]}, "notes_on_the_results": {"doubts": ["The layer is crowded, in that its weakest molecule gains 1.8 eV less than a lone one in r²SCAN+rVV10. Any one molecule's loss can relieve that, so a fast loss may only thin the layer."]}}, "notes_on_the_results": {"doubts": ["At 200 °C, with the inhibitor at 100 Pa and what it gives off at 0.1 Pa, this layer's free energy is about 0.3 eV a cell above that of a layer of 6 molecules, by r²SCAN+rVV10 and a lone molecule's thermal terms. So it would fill only with more of the inhibitor, or less of that gas."]}}, "HfO₂": {"form": "a layer of C₄H₄N from pyrrole, held by N–Hf bonds, in place of some of the face's OH (pyrrole + OH* → C₄H₄N* + H₂O)", "molecules_in_the_cell": 4, "molecules_per_nm2": 3.3, "height_Å": 2.9, "bonds_to_the_face": {"C–Hf": {"for_each_molecule": 0.5, "mean_Å": 2.54}, "N–Hf": {"for_each_molecule": 1.0, "mean_Å": 2.19}}, "share_of_the_face_hidden_from_above": 0.7, "widest_opening_from_above_Å": 3.3, "widest_opening_with_one_missing_Å": 4.8, "face's_protons_left_in_the_cell": {"O–H": 4}, "energy_of_adding_the_first_eV": {"r²SCAN+rVV10": 0.16, "rev-vdW-DF2": 0.25, "optB88-vdW": 0.18, "HSE06-D3(BJ)": 0.02, "ωB97M-V": 0.13, "spread": "0.23 eV (144%)"}, "loss_by_heat": {"equation": "C₄H₄N* + H* → pyrrole", "doubts": ["Some of these results are doubtful; see the notes after them."], "reaction_energy_with_the_by_product_in_the_gas_eV": {"r²SCAN+rVV10": 1.05, "rev-vdW-DF2": 0.85, "optB88-vdW": 1.01, "HSE06-D3(BJ)": 1.07, "ωB97M-V": 1.14, "spread": "0.29 eV (28%)"}, "vibrations": "calculated", "log10_rate_per_molecule_per_second": {"r²SCAN+rVV10": [5.3, 7.4, 8.7], "rev-vdW-DF2": [7.6, 9.0, 9.7], "optB88-vdW": [5.8, 7.8, 9.1], "HSE06-D3(BJ)": [5.0, 7.2, 8.6], "ωB97M-V": [4.2, 6.5, 7.8], "spread": [3.4, 2.5, 1.9]}, "notes_on_the_results": {"doubts": ["The layer is crowded, in that its weakest molecule gains 0.3 eV less than a lone one in r²SCAN+rVV10. Any one molecule's loss can relieve that, so a fast loss may only thin the layer."]}}, "loss_by_H₂O": {"equation": "C₄H₄N* + H₂O → pyrrole + OH*", "doubts": ["Some of these results are doubtful; see the notes after them."], "reaction_energy_with_the_by_product_in_the_gas_eV": {"r²SCAN+rVV10": -0.3, "rev-vdW-DF2": -0.36, "optB88-vdW": -0.23, "HSE06-D3(BJ)": -0.21, "ωB97M-V": -0.19, "spread": "0.17 eV (57%)"}, "vibrations": "calculated", "log10_rate_per_molecule_per_second": {"r²SCAN+rVV10": [4.7, 5.0, 4.4], "rev-vdW-DF2": [4.7, 4.1, 3.6], "optB88-vdW": [4.8, 4.4, 3.9], "HSE06-D3(BJ)": [5.2, 5.0, 4.5], "ωB97M-V": [3.7, 3.4]}, "notes_on_the_results": {"doubts": ["A stretch of its way has no located saddle, and a higher one may lie there.", "The layer is crowded, in that its weakest molecule gains 0.3 eV less than a lone one in r²SCAN+rVV10. Any one molecule's loss can relieve that, so a fast loss may only thin the layer."]}}, "notes_on_the_results": {"doubts": ["At 200 °C, with the inhibitor at 100 Pa and what it gives off at 0.1 Pa, this layer's free energy is about 0.9 eV a cell above that of a layer of 1 molecule, by r²SCAN+rVV10 and a lone molecule's thermal terms. So it would fill only with more of the inhibitor, or less of that gas."]}}}, "precursor_on_a_full_layer": {"W(110)": {"cell": "1.48 nm², with 147 atoms in the slab and its layer, 2×2 k-points and a cutoff of 510 eV", "whole_molecule": {"held_by": "no bond or hydrogen bond, going by distances", "shortest_distances_Å": {"its H to an inhibitor's H": 2.02}, "height_of_its_Hf_above_the_undisturbed_layer's_highest_heavy_atom_Å": 1.2, "bader_charge_of_the_bound_molecule_e": 0.0, "binding_energy_eV": {"r²SCAN+rVV10": -1.12, "rev-vdW-DF2": -0.91, "optB88-vdW": -1.28, "spread": "0.37 eV (33%)"}, "vibrations": "estimated", "desorption": {"log10_prefactor_per_second_at_250_C": 19.1, "log10_rate_constant_per_second": {"r²SCAN+rVV10": [7.1, 9.4, 11.0], "rev-vdW-DF2": [9.6, 11.5, 12.7], "optB88-vdW": [5.2, 7.9, 9.7], "spread": [4.4, 3.6, 3.0]}}}, "fastest_reaction_by_r²SCAN+rVV10_at_250_C": {"equation": "[C₄H₃N]H* + Hf(NMe₂)₄ → [C₄H₃N]Hf(NMe₂)₃* + HNMe₂, where the inhibitor's group is in square brackets", "doubts": ["Some of these results are doubtful; see the notes after them."], "sort": "an attack at the inhibitor's own N–H", "lengths_at_its_top_Å": {"N–H, parting": 1.24, "H–N, forming": 1.41, "Hf–N, forming": 3.23}, "reaction_energy_with_the_by_product_in_the_gas_eV": {"r²SCAN+rVV10": 0.0, "rev-vdW-DF2": 0.31, "optB88-vdW": 0.3, "spread": "0.31 eV"}, "desorption_barrier_of_the_by_product_eV": {"r²SCAN+rVV10": 0.6, "rev-vdW-DF2": 0.51, "optB88-vdW": 0.65, "spread": "0.14 eV (23%)"}, "vibrations": "estimated", "log10_prefactor_per_second_at_250_C": 11.1, "notes_on_the_results": {"doubts": ["Its saddle wasn't followed down to the reactants and the products."]}}, "other_reactions": [{"equation": "Hf(NMe₂)₄ → C₈H₂₃HfN₄* + H*, by C–H scission", "doubts": ["Some of these results are doubtful; see the notes after them."], "r²SCAN+rVV10": {"reaction_energy_eV": -0.05}, "notes_on_the_results": {"doubts": ["Its saddle wasn't followed down to the reactants and the products.", "Its product has a HfC₈H₂₃N₄ with no bond to the face or the layer. Whether that would stay wasn't calculated."]}}]}, "HfO₂": {"note": "These take the layer as given, though r²SCAN+rVV10 doesn't show it to stay at 150 or 250 or 350 °C.", "cell": "1.19 nm², with 133 atoms in the slab and its layer, 1×1 k-points and a cutoff of 540 eV", "not_searched": ["The clean face's reaction Hf(NMe₂)₄ → Hf(NMe₂)₃* + NMe₂* wasn't searched here."], "whole_molecule": {"held_by": "no bond or hydrogen bond, going by distances", "shortest_distances_Å": {"its H to an inhibitor's C": 2.44}, "height_of_its_Hf_above_the_undisturbed_layer's_highest_heavy_atom_Å": 0.8, "bader_charge_of_the_bound_molecule_e": 0.0, "binding_energy_eV": {"r²SCAN+rVV10": -0.98, "rev-vdW-DF2": -0.84, "optB88-vdW": -1.25, "HSE06-D3(BJ)": -1.1, "ωB97M-V": -1.13, "spread": "0.41 eV (42%)"}, "vibrations": "estimated", "desorption": {"log10_prefactor_per_second_at_250_C": 19.1, "log10_rate_constant_per_second": {"r²SCAN+rVV10": [8.8, 10.7, 12.1], "rev-vdW-DF2": [10.4, 12.1, "at once"], "optB88-vdW": [5.5, 8.1, 9.9], "HSE06-D3(BJ)": [7.3, 9.6, 11.1], "ωB97M-V": [7.0, 9.3, 10.9], "spread": [4.9, 4.0, null]}}}, "other_reactions": [{"doubts": ["Some of these results are doubtful; see the notes after them."], "r²SCAN+rVV10": {"reaction_energy_with_the_by_product_in_the_gas_eV": -0.94}, "notes_on_the_results": {"doubts": ["Its saddle wasn't followed down to the reactants and the products.", "Other bonds changed too, or an inhibitor was pushed up, and the energies include that."]}}]}}, "precursor_on_a_layer_with_one_molecule_missing": {"W(110)": {"cell": "1.48 nm², with 138 atoms in the slab and its layer, 2×2 k-points and a cutoff of 510 eV", "whole_molecule": {"held_by": "hydrogen bonding of its N to an inhibitor's H", "height_of_its_Hf_above_the_undisturbed_layer's_highest_heavy_atom_Å": 1.1, "bader_charge_of_the_bound_molecule_e": -0.01, "binding_energy_eV": {"r²SCAN+rVV10": -1.18, "rev-vdW-DF2": -0.97, "optB88-vdW": -1.32, "spread": "0.35 eV (30%)"}, "vibrations": "estimated", "desorption": {"log10_prefactor_per_second_at_250_C": 19.1, "log10_rate_constant_per_second": {"r²SCAN+rVV10": [6.3, 8.8, 10.4], "rev-vdW-DF2": [8.9, 10.9, 12.2], "optB88-vdW": [4.7, 7.5, 9.3], "spread": [4.2, 3.4, 2.9]}}}, "fastest_reaction_by_r²SCAN+rVV10_at_250_C": {"equation": "[C₄H₃N]H* + Hf(NMe₂)₄ → [C₄H₃N]Hf(NMe₂)₃* + HNMe₂, where the inhibitor's group is in square brackets", "doubts": ["Some of these results are doubtful; see the notes after them."], "sort": "an attack at the inhibitor's own N–H", "lengths_at_its_top_Å": {"N–H, parting": 1.3, "H–N, forming": 1.3, "Hf–N, forming": 3.89}, "reaction_energy_with_the_by_product_in_the_gas_eV": {"r²SCAN+rVV10": -1.05, "rev-vdW-DF2": -0.75, "optB88-vdW": -0.94, "spread": "0.30 eV (29%)"}, "desorption_barrier_of_the_by_product_eV": {"r²SCAN+rVV10": 0.22, "rev-vdW-DF2": 0.12, "optB88-vdW": 0.24, "spread": "0.12 eV (55%)"}, "vibrations": "estimated", "log10_prefactor_per_second_at_250_C": 10.7, "notes_on_the_results": {"doubts": ["The search took the layer to a lower form. Relaxed alone in r²SCAN+rVV10, it lies 0.15 eV lower for the reaction's top, 0.15 eV lower for the products on the surface and 0.15 eV lower for the surface without what leaves, and those energies count from it. No barrier to the layer's change was calculated."]}}, "other_reactions": [{"equation": "Hf(NMe₂)₄ → C₈H₂₃HfN₄* + H*, by C–H scission", "r²SCAN+rVV10": {"reaction_energy_eV": -0.7}}, {"equation": "Hf(NMe₂)₄ → Hf(NMe₂)₃* + NMe₂*", "r²SCAN+rVV10": {"reaction_energy_eV": 0.08}, "notes_on_the_results": {"doubts": ["At 250 °C its product mostly falls back.", "The search took the layer to a lower form. Relaxed alone in r²SCAN+rVV10, it lies 0.15 eV lower for the reaction's top, and that energy counts from it. No barrier to the layer's change was calculated."]}}]}, "HfO₂": {"note": "These take the layer as given, though r²SCAN+rVV10 doesn't show it to stay at 150 or 250 or 350 °C.", "cell": "1.19 nm², with 126 atoms in the slab and its layer, 1×1 k-points and a cutoff of 540 eV", "not_searched": ["The clean face's reaction Hf(NMe₂)₄ → Hf(NMe₂)₃* + NMe₂* wasn't searched here."], "whole_molecule": {"held_by": "no bond or hydrogen bond, going by distances", "shortest_distances_Å": {"its H to the face's Hf": 2.54}, "height_of_its_Hf_above_the_undisturbed_layer's_highest_heavy_atom_Å": -0.7, "bader_charge_of_the_bound_molecule_e": -0.02, "binding_energy_eV": {"r²SCAN+rVV10": -1.2, "rev-vdW-DF2": -0.92, "optB88-vdW": -1.41, "HSE06-D3(BJ)": -1.41, "ωB97M-V": -1.37, "spread": "0.49 eV (41%)"}, "vibrations": "estimated", "desorption": {"log10_prefactor_per_second_at_250_C": 19.1, "log10_rate_constant_per_second": {"r²SCAN+rVV10": [6.1, 8.6, 10.3], "rev-vdW-DF2": [9.5, 11.4, 12.6], "optB88-vdW": [3.6, 6.6, 8.6], "HSE06-D3(BJ)": [3.6, 6.6, 8.6], "ωB97M-V": [4.1, 7.0, 8.9], "spread": [5.9, 4.8, 4.0]}}}, "fastest_reaction_by_r²SCAN+rVV10_at_250_C": {"equation": "O–H* + Hf(NMe₂)₄ → O–Hf(NMe₂)₃* + HNMe₂", "sort": "exchange of its NMe₂ with the face's O–H", "lengths_at_its_top_Å": {"O–H, parting": 1.09, "H–N, forming": 1.46, "Hf–O, forming": 2.79}, "reaction_energy_with_the_by_product_in_the_gas_eV": {"r²SCAN+rVV10": -0.99, "rev-vdW-DF2": -0.77, "optB88-vdW": -1.13, "HSE06-D3(BJ)": -1.14, "ωB97M-V": -1.15, "spread": "0.38 eV (38%)"}, "desorption_barrier_of_the_by_product_eV": {"r²SCAN+rVV10": 1.45, "rev-vdW-DF2": 1.24, "optB88-vdW": 1.46, "HSE06-D3(BJ)": 1.36, "ωB97M-V": 1.64, "spread": "0.40 eV (28%)"}, "vibrations": "calculated and estimated", "log10_prefactor_per_second_at_250_C": 8.9}, "other_reactions": [{"equation": "Hf(NMe₂)₄ → its products* (H–N formed)", "doubts": ["Some of these results are doubtful; see the notes after them."], "r²SCAN+rVV10": {"reaction_energy_eV": -1.83}, "notes_on_the_results": {"doubts": ["No barrier was found.", "At 250 °C its product mostly falls back.", "That nothing hinders its way from the gas is the learned potential's finding alone.", "Its product has a HfC₈H₂₅N₄ with no bond to the face or the layer. Whether that would stay wasn't calculated.", "Other bonds changed too, or an inhibitor was pushed up, and the energies include that."]}}]}}, "comparison": {"about": "These are calculated steps on ideal slabs, and no forecast of whether or where a film grows, even where the methods agree. A rule that we built on such steps called 22 of 50 published cases of selective deposition rightly (44%), where always saying “no selectivity” gets 25. What follows comes from the same states as the rates above. The precursor's uptake is how often an empty site gains it for at least a second. Where the bound molecule stays that long, every collision is assumed to count, less any that a calculated saddle before that state turns back. Otherwise it's the collisions times the chance of its likeliest reaction that leaves its central atom there. It has a range where a product can fall back or carry that atom off, or where the whole molecule, if it ignored its neighbours, would fill most sites but leaves within a second, as the further step that uses that state up takes a second or no time. Where r²SCAN+rVV10 has a by-product leave within that second, its calculated exit is the further step, and gives no range. By our own criterion the inhibitor stays where a lone molecule takes the layer's form within 100 s at 100 Pa, and then can't return to the gas within a second. A form that loses an H to a metal, or an acidic one to a bare metallic nitride's N or a metal's adsorbed O (whose hop to the metal is assumed), stays instead unless it's over 0.2 eV uphill in free energy, with that H adsorbed or gone as H₂ at 0.1 Pa, and always where we lack the H's energy. The layer is then taken to be complete, unless heat removes one of its molecules, or takes one over the top of a scission on a metal (other than a β hydrogen's), within a second, which may only thin it, and the precursor then has no rate. Nor has it where a form that wouldn't last crosses such a top, or loses one of two fragments other than H, sooner than it returns to the gas. Otherwise, where no form stays the surface is taken to be clean, though a few molecules may still break there, and where only another form does, whose layer wasn't calculated, the precursor has no rate. A layer is full by our own cut-off on what a further molecule gains, and a missing molecule's site is as it was before the inhibitor came. Further bonds, cross-links and reactions of a molecule's leftover ligands are left out, and only a few sorts of loss were searched. A form that has given off a by-product is assumed not to return, though on a hydroxylated oxide it might, by taking a neighbouring OH's proton.", "the_inhibitor's_fate": {"W(110)": {"note": "These leave out its decomposition, which has no calculated rate.", "r²SCAN+rVV10": ["stays but may not fill its layer", "stays but may not fill its layer", "stays but may not fill its layer"], "rev-vdW-DF2": ["stays but may not fill its layer", "stays but may not fill its layer", "stays but may not fill its layer"], "optB88-vdW": ["stays unless it decomposes", "stays but may not fill its layer", "stays but may not fill its layer"]}, "HfO₂": {"r²SCAN+rVV10": ["has no known fate (its layer's energies and a lone molecule's disagree)", "thins or decomposes", "thins or decomposes"], "rev-vdW-DF2": ["has no known fate (its layer's energies and a lone molecule's disagree)", "thins or decomposes", "thins or decomposes"], "optB88-vdW": ["has no known fate (its layer's energies and a lone molecule's disagree)", "thins or decomposes", "thins or decomposes"], "HSE06-D3(BJ)": ["thins or decomposes", "thins or decomposes", "thins or decomposes"], "ωB97M-V": ["thins or decomposes", "thins or decomposes", "thins or decomposes"]}}, "log10_of_the_precursor's_uptake_on_W(110)_over_that_on_HfO₂": {"without the inhibitor": {"r²SCAN+rVV10": [0.0, 0.0, 0.0], "rev-vdW-DF2": [0.0, 0.0, 0.2], "optB88-vdW": [0.0, 0.0, 0.0], "spread": [0.0, 0.0, 0.2]}}, "at_250_C": {"the inhibitor": "By r²SCAN+rVV10, on W(110) the inhibitor stays but may not fill its layer, and on HfO₂ it thins or decomposes. On W(110) H₂O removes a better-held molecule of the layer in about 10^0 s (C₄H₄N* + H₂O → pyrrole + OH*, +0.5 eV), which may only thin it, as it's crowded. What that leaves can differ from the calculated gap. On W(110) the full layer's free energy is about 0.4 eV a cell above that of 4 of its 7 molecules, with its by-product at 0.1 Pa, so it may not fill. On W(110) no rate is given for the layer's loss by heat. On HfO₂ the inhibitor's own barrier is rough, as its top is no saddle. On HfO₂ heat removes a better-held molecule of the layer in about 10^-7 s (C₄H₄N* + H* → pyrrole, +1.1 eV). What that leaves can differ from the calculated gap. On HfO₂ H₂O removes a better-held molecule of the layer in very roughly 10^-5 s (C₄H₄N* + H₂O → pyrrole + OH*, -0.3 eV). What that leaves can differ from the calculated gap.", "without the inhibitor": "By r²SCAN+rVV10, on W(110) the precursor binds by 4.0 eV and stays, and is assumed to be taken up at every collision, which is an upper limit, as any barrier on its way in is left out. On HfO₂ the precursor is taken up by reacting (O–H* + Hf(NMe₂)₄ → O–Hf(NMe₂)₃* + HNMe₂), at about 10^4 s⁻¹. Its calculated uptake is within tenfold on the two by all 3 methods. It's over 1 s⁻¹ on both by all 3 methods."}}, "run_times": {"about": "Measured hours of all the calculations that this pair draws on, most of which other records share. A card is a GPU.", "programs": ["dft", "dft", "PET-MAD-S 1.6.0", "simple-dftd3 1.7"], "r²SCAN+rVV10": {"core_hours": 1621.91}, "rev-vdW-DF2": {"core_hours": 183.24}, "optB88-vdW": {"core_hours": 215.3}, "HSE06-D3(BJ)": {"core_hours": 6.56, "card_hours": 0.37}, "ωB97M-V": {"core_hours": 20.43, "card_hours": 0.79}, "searches, and other runs": {"core_hours": 563.87, "card_hours": 0.35}}}